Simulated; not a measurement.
{"formula": "MnCo2Al3", "space_group": "P4/mmm", "property": "electric field gradients and quadrupole couplings", "method": {"name": "r²SCAN", "program": "dft", "known_error": "In our tests on 74 crystals, none a known magnet or with a U, 83 quadrupole couplings lay typically 10% from the measured ones, but small ones can be far off, and in four salts with nearly degenerate d orbitals Fe's Mössbauer splittings were mostly 1.6 to 3 times too large."}, "notes": ["The gradients are for atoms at rest. Vzz is the tensor's principal value of largest size. A coupling is the size of eQVzz/h, for the isotope's tabulated quadrupole moment Q (Stone, IAEA, INDC(NDS)-0833, 2021). A site's number counts its element's sites in the structure's order.", "The gradients are those of the magnetic state, whose order, uneven filling of the orbitals or slight distortion can give a site a gradient or an asymmetry that the structure's symmetry forbids. Where it makes a site's atoms differ, the largest is given. An NQR line leaves out the hyperfine field of that order, which would split it.", "The remaining notes are on the crystal's structure and ground state.", "r²SCAN puts the magnetic metals Cr, Fe and Co too low in energy beside many of their compounds, so one that has been made can seem unstable, most of all where that element is among its competing phases.", "r²SCAN can give a metal moments that are too large, or that the real one lacks, and can choose the wrong order."], "caution": "Some of these results are doubtful; see the notes after them.", "structure": {"cell": {"a": 2.865, "c": 8.795}, "sites": [["Mn", "1a", 0, 0, 0], ["Co", "2g", 0, 0, 0.3399], ["Al", "1d", 0.5, 0.5, 0.5], ["Al", "2h", 0.5, 0.5, 0.1857]], "relaxed_in": "r²SCAN", "starting_structure": "a calculated one from the Alexandria database"}, "values": {"sites": {"Mn": {"Vzz_1e21_V_per_m2": 2.41, "asymmetry": 0.0, "isotope": "55Mn", "quadrupole_coupling_size_MHz": 19.3, "highest_NQR_line_MHz": 5.78}, "Co": {"Vzz_1e21_V_per_m2": 0.87, "asymmetry": 0.0, "isotope": "59Co", "quadrupole_coupling_size_MHz": 8.86, "highest_NQR_line_MHz": 1.9}, "Al1": {"Vzz_1e21_V_per_m2": 0.06, "asymmetry": 0.0, "Vzz_axis": "along c", "isotope": "27Al", "quadrupole_coupling_size_MHz": 0.224, "highest_NQR_line_MHz": 0.067}, "Al2": {"Vzz_1e21_V_per_m2": 0.14, "asymmetry": 0.0, "Vzz_axis": "along c", "isotope": "27Al", "quadrupole_coupling_size_MHz": 0.504, "highest_NQR_line_MHz": 0.151}}}, "ground_state": {"method": "r²SCAN", "program": "dft", "energy_above_hull_meV_per_atom": 15, "magnetic_order": "antiferromagnetic"}, "notes_on_the_results": {"notes": ["By Löwdin's projections, Al1's p orbital along the axis of Vzz holds 0.79 electrons, and the two across it 0.81 each on average; Al2's p orbital along the axis of Vzz holds 0.83 electrons, and the two across it 0.83 each on average. These counts move charge from anions to cations, so they compare only between sites with like neighbours, and to about 0.03 electron. In our tests an imbalance of under 0.2 electron followed the gradient poorly.", "At Mn and Co, a coarser mesh of k-points may change the gradient by up to a quarter, or by 0.04 × 10²¹ V/m² where it is small."]}, "run_times": {"this_property": ["r²SCAN single point with electric field gradients, 2 runs (12 atoms, spin-polarised): 16 s (576 k-points) and 41 s (1,296 k-points) on 16 vCPUs (AMD EPYC).", "r²SCAN single point (12 atoms, 648 k-points, spin-polarised): 36 s on 16 vCPUs (AMD EPYC).", "Together these used 25 vCPU-minutes."]}}